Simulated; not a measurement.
{"formula": "LaAg2Al10", "space_group": "Fmmm", "property": "Bader charges", "method": {"name": "r²SCAN, with Bader's analysis of the density", "program": "our DFT code", "known_error": "In our tests on over 100 crystals, our DFT code's and VASP's mean charges of an element differed by 0.01 e in the median, and by about 0.3 e at most, in perchlorates, where our DFT code's match a calculation with all the electrons."}, "notes": ["Sites are numbered by element in the order of the structure's list, and are given only where an element's atoms differ by 0.05 e or more.", "A Bader charge is not an oxidation state: in a salt it's usually smaller, and in an alloy it also counts how the atoms share the space.", "Our own script averages the atoms' charges, and gives any maximum of the density on a bond between two like atoms of a non-metal or metalloid to those atoms.", "Electrons between the atoms, as in an electride, count as an atom's unless the density has a maximum there."], "structure": {"cell": {"a": 5.366, "b": 12.775, "c": 13.59}, "sites": [["La", "4a", 0, 0, 0], ["Ag", "8d", 0.25, 0, 0.25], ["Al", "8e", 0.25, 0.25, 0], ["Al", "16m", 0, 0.112, 0.3873], ["Al", "16m", 0, 0.1802, 0.1767]], "relaxed_in": "r²SCAN", "starting_structure": "a calculated one from the Alexandria database"}, "values": {"mean_charges_e": {"La": 1.31, "Ag": -1.23, "Al": 0.12}, "charges_of_unlike_sites_e": {"Al1": -0.04, "Al2": 0.07, "Al3": 0.23}, "mean_basin_volumes_Å3": {"La": 22.9, "Ag": 22.1, "Al": 16.6}}, "ground_state": {"method": "r²SCAN", "program": "our DFT code", "energy_above_hull_meV_per_atom": 47, "magnetic_order": "none"}, "run_times": {"this_property": ["Our DFT code, r²SCAN single point with Bader charges (13 atoms, 384 k-points): 13 s on 16 vCPUs (AMD EPYC)."]}}